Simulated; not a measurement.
{"series": "Knocking atoms off Si(100)-(2×1), with one H on each dimer atom, then modified (H replaced by I: 8 in the cell, or 6.8 per nm²), along the normal", "what_changes": "the kicked atoms", "about": "These values are gathered from the members' own records, and the series may have further members that aren't given here. A pair of members is compared in the methods that have both. The methods disagree on it if two put it in opposite orders, each by more than any stated margin, and it's otherwise too close to tell if one is within that margin. Signs are counted likewise. A percentage is null where the mean size is within the margin. Agreement between methods doesn't show that they're right.", "quantities": [{"quantity": "the least kick that takes it off, in eV", "methods_and_checks": ["Molecular dynamics in r²SCAN in VASP, on few k-points, with each threshold found to within 3%. Where surfaces are compared, each has one site, chosen for its few bonds to the host, and beside a foreign atom if any is. It needn't be the easiest site. A group's atoms all get the same velocity, and the threshold for a recoil of just one of them could be quite different. A sample was searched again in other functionals. Three thresholds in r²SCAN were checked against electron-beam damage. A threshold's largest part is the energy to free an atom, which was checked by 24 elements' cohesive energies, without zero-point or spin–orbit terms. In r²SCAN those are a mean of 0.36 eV (6%) off, and the differences between elements 0.51 eV (25%), of which 94% have the right sign. The three thresholds meet the marks that were set beforehand, but those differences miss theirs, of 20%, so a comparison between elemental solids is rough."], "members": [{"member": "I from atom 72, with 1 bond to Si", "r²SCAN": 3.57}, {"member": "SiI from atom 64, with 3 bonds to Si", "note": "Si leaves. A weaker kick tears the group apart, so this doesn't show how strongly its leading atom is held. Its own record lists doubts.", "r²SCAN": 26.7, "PBEsol": 25.3, "RPBE": 24.5}]}, {"quantity": "the frozen removal energy, in eV", "methods_and_checks": ["In VASP, on few k-points. The energy to take the kicked atoms far away with every atom frozen, theirs and the slab's, as single points on the r²SCAN structure. The slab and the free atoms are each neutral, and each the lowest that a few starting spins led to. The other methods start from r²SCAN's electronic states, and only rVV10 has long-range dispersion. Nothing relaxes, so it's more than a desorption energy. It can't be measured."], "members": [{"member": "I from atom 72, with 1 bond to Si", "r²SCAN": 2.74, "r²SCAN+rVV10": 2.97, "PBEsol": 3.06, "RPBE": 2.28, "HSE06": 2.71}, {"member": "SiI from atom 64, with 3 bonds to Si", "note": "Its own record lists doubts.", "r²SCAN": 5.94, "r²SCAN+rVV10": 6.32, "PBEsol": 5.96, "RPBE": 4.88, "HSE06": 5.96}], "agreement": {"margin": 0.1, "all methods": {"on_each_member's_sign": {"agree": 2, "disagree": 0}, "on_each_pair's_order": {"agree": 1, "disagree": 0}}, "r²SCAN+rVV10 against r²SCAN": {"on_each_member's_sign": {"agree": 2, "disagree": 0}, "on_each_pair's_order": {"agree": 1, "disagree": 0}, "mean_difference": 0.305, "mean_absolute_difference_as_percent_of_the_mean_size": 7.0, "mean_absolute_difference_in_changes_between_members_as_percent_of_their_mean_size": 4.7}, "PBEsol against r²SCAN": {"on_each_member's_sign": {"agree": 2, "disagree": 0}, "on_each_pair's_order": {"agree": 1, "disagree": 0}, "mean_difference": 0.17, "mean_absolute_difference_as_percent_of_the_mean_size": 3.9, "mean_absolute_difference_in_changes_between_members_as_percent_of_their_mean_size": 9.4}, "RPBE against r²SCAN": {"on_each_member's_sign": {"agree": 2, "disagree": 0}, "on_each_pair's_order": {"agree": 1, "disagree": 0}, "mean_difference": -0.76, "mean_absolute_difference_as_percent_of_the_mean_size": 17.5, "mean_absolute_difference_in_changes_between_members_as_percent_of_their_mean_size": 18.8}, "HSE06 against r²SCAN": {"on_each_member's_sign": {"agree": 2, "disagree": 0}, "on_each_pair's_order": {"agree": 1, "disagree": 0}, "mean_difference": -0.005, "mean_absolute_difference_as_percent_of_the_mean_size": 0.6, "mean_absolute_difference_in_changes_between_members_as_percent_of_their_mean_size": 1.6}}}]}